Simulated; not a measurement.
{"formula": "CuScSb2S5", "space_group": "Cmc2_1", "property": "point defect", "of": {"defect": "Cu vacancy"}, "method": {"name": "r²SCAN+rVV10 supercell at one k-point, searched from several starting structures in PBEsol, corrected for its size, and set against HSE06's band edges", "program": "VASP 6.6.1, with our DFT code for the band edges and the permittivity, and pydefect 0.10.1 for the correction"}, "notes": ["Charges from +1 to −1 were calculated, in a supercell of 54 atoms whose images lie 10.6 Å apart. There, at one mean-value k-point, away from Γ, VASP relaxed seven defect structures with PBEsol, and then, with r²SCAN+rVV10, the best at each charge that the defect held. A relaxation stops, often at its first step in the second functional, once it is predicted to gain under 4 meV more in the first or 8 meV in the second, and that gain is counted. One that runs out of steps may have up to 50 meV left. The size correction (after Kumagai and Oba) uses a static permittivity of 13 to 40 by axis.", "The remaining notes are on the crystal's structure and ground state.", "r²SCAN+rVV10 puts Cu's and Ag's filled d levels too high, so such a compound's gap is typically 0.6 to 1.1 eV too narrow, and can close."], "caution": "Some of these results are doubtful; see the notes after them.", "structure": {"cell": {"a": 3.777, "b": 17.925, "c": 11.718}, "sites": [["Cu", "4a", 0, 0.0737, 0], ["Sc", "4a", 0, 0.2997, 0.4495], ["Sb", "4a", 0, 0.3491, 0.7845], ["Sb", "4a", 0, 0.4123, 0.1866], ["S", "4a", 0, 0.0058, 0.163], ["S", "4a", 0, 0.1524, 0.4346], ["S", "4a", 0, 0.189, 0.0922], ["S", "4a", 0, 0.2115, 0.795], ["S", "4a", 0, 0.4412, 0.395]], "relaxed_in": "r²SCAN+rVV10", "starting_structure": "a calculated one from the Alexandria database"}, "values": {"host_band_gap_eV": 1.58, "stable_charges": [0, -1], "transition_levels": [{"charges": "0/-1", "above_valence_band_eV": 0.03, "below_conduction_band_eV": 1.55, "kind": "shallow acceptor"}], "formation_energy_with_fermi_level_at_valence_band_top_eV": {"0": 1.32, "-1": 1.35}, "formation_energy_with_fermi_level_in_mid_gap_eV": 0.56, "growth_for_these_energies": {"favours_the_defect": "most", "chemical_potentials_from_elements_at_0_K_eV": {"Cu": -0.25}, "in_equilibrium_with": ["the phases into which the crystal would decompose, in its place", "elemental Sb", "solid Sb₂S₃ from the Materials Project", "solid Cu₉Sb₄S₁₂ (structure by analogy)"]}}, "ground_state": {"method": "r²SCAN+rVV10", "program": "our DFT code", "energy_above_hull_meV_per_atom": 16, "magnetic_order": "none"}, "notes_on_the_results": {"notes": ["Aligned by the mean electrostatic potential, HSE06's valence-band top lies 0.50 eV below r²SCAN+rVV10's, and its conduction-band bottom 0.12 eV above r²SCAN+rVV10's, whose gap is 0.97 eV with the supercell's settings. These values leave out spin–orbit coupling, which narrows the ground state's gap by 0.02 eV. Unless it is said below, a deep level stays put while those edges move, so its depth changes by that edge's shift.", "The level (0/−1) is shallow: no deeper state of its hole was found by a search that began in PBEsol, and a hydrogen-like model with a calculated band mass of 0.82 free-electron masses binds it by roughly 0.027 eV. No positive state was found to be stable in the gap (though the crossing (+1/−1) lies only 0.08 eV inside the valence band).", "At a charge of −1, its 4 nearest S (at first 2.27 to 2.33 Å away) move by up to 0.1 Å outwards and 0.1 Å inwards.", "At a charge of +1 it or the atoms near it can rearrange, but the best such structure that was found misses being stable by 0.19 eV where it comes nearest: its 4 nearest S (at first 2.27 to 2.33 Å away) move by up to 0.7 Å inwards, and two S have formed a bond of 2.13 Å.", "These energies put the crystal 16 meV per atom above its competing phases of other formulas, which is within the functional's error, so it is taken as level with them, which narrows the chemical potentials' range or fixes them.", "These numbers aren't settled, and are only for information. With the Fermi level at the valence-band top, the formation energy came out at 1.51 eV at a charge of +1.", "With the Fermi level less than 0.23 eV below the conduction-band bottom its energy is below zero, so it would form until it had pushed the Fermi level back."], "on_the_method": {"known_error": "This sort of defect wasn't checked systematically, but donors' levels deeper than 0.1 eV were 0.4 eV from measured ones on average, and anion vacancies' 0.6 eV; formation energies were 0.5 eV off for Schottky and Frenkel pairs, nearly all in halides, and a like calculation of neutral oxygen vacancies was 0.8 eV off."}}, "run_times": {"this_property": ["Our DFT code, r²SCAN single point, 2 runs (18 atoms): 16 s (24 k-points) and 47 s (120 k-points) on 4 vCPUs (AMD EPYC).", "Our DFT code, r²SCAN single point with band energies, 2 runs (18 atoms, 81 k-points): 16 s (bands at 16 k-points) and 26 s (bands at 86 k-points) on 16 vCPUs (AMD EPYC).", "Our DFT code, HSE06 single point with band energies (18 atoms, 60 k-points, bands at 2 k-points): 2.4 min on 32 vCPUs (Intel Xeon).", "Our DFT code, r²SCAN single point with band energies (18 atoms, 81 k-points, bands at 4 k-points): 25 s on 4 vCPUs (Intel Xeon).", "Our DFT code, r²SCAN DFPT Γ-point phonons, permittivity and Born charges with their ground state (18 atoms, 81 k-points, further k-points of its own for the field's response): 2.3 min on 16 vCPUs (Intel Xeon).", "pydefect, finite-size charge corrections, 7 runs: 2 to 3 s each on 4 vCPUs (AMD EPYC), summing to 18 s.", "Its runs, timed or not, include those on the perfect crystal, and any on an element, but not those behind its hull of competing phases."]}}